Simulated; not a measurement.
{"material": "amorphous Al₀.₅Sc₀.₅O₁.₂₉N₀.₁₄ on GaN", "family": "amorphous insulators on GaN and silicon carbide", "design": {"channel": "GaN", "host": "Sc", "guest": "Al", "share": 0.5, "nitrogen": 0.1}, "what": "one cell of amorphous Al₀.₅Sc₀.₅O₁.₂₉N₀.₁₄", "formula": "Al24Sc24N6O63", "method": "Quenched from the melt with the learned potential PET-MAD, which also gave the vibrations, and relaxed with its cell in r²SCAN (our DFT code). The gap with vibrations is from one snapshot, so its difference from the gap at rest is noisy. A gap is at Γ. It passes over one filled level for every 20 anions, and up to as many empty ones that are spread over fewer than ten atoms. The optical permittivity is from r²SCAN in VASP.", "check_against_measurements": {"summary": "Barriers for holes were compared with 18 photoemission values from three groups, mostly of simple oxides on GaN. A change of insulator within one group's values was 0.63 eV off, against 1.03 eV for predicting no change, but among the metal oxides alone it was hardly better than predicting no change. Barriers for electrons failed the same check (1.6 eV off, no better than no change), and oxynitrides, the interface's own dipole and the other properties are unchecked.", "properties": {"barrier for holes": {"bar": "missed, with an error in a change of 0.63 eV, where 0.5 was allowed and predicting no change gives 1.03", "least_change_taken_as_resolved": "0.65 eV"}}, "failed": {"barrier for electrons": "an error in a change of 1.63 eV, against a bar of 0.50 and 1.60 for predicting no change"}}, "known_limit": "Against 12 measured cases on GaN and SiC, ten of this method's conduction edges were within about 0.8 eV, as often high as low. MgO's was about 3 eV too low, and that of an oxide of Al and Ti 1.5 eV too high. So a change in the barrier for electrons between insulators was no better than predicting none.", "caveats": ["By our own rule, a cell is partly crystallised if its cations' strongest Bragg peak is over half a perfect crystal's. Glassy ones have 0.15 to 0.4 of it, and some lie between.", "The hybrid's gaps of these glasses can miss those of real films by about 2 eV either way. Silica's is 9.9 eV against a measured 8.9 (Afanas'ev and Stesmans, 2000), and MgO's barriers on GaN are 2.3 eV for holes and 0.1 for electrons, against a measured 1.2 and 2.8 (Supardan and colleagues, 2019)."], "quench_ps": 14.1, "partly_crystallised": false, "gap_ev": {"r2scan": 3.929, "hse06": 4.961, "dielectric_dependent_pbe0": 6.118, "dielectric_dependent_pbe0_with_vibrations": 6.008}, "cations": {"Al": {"anions_around": 4.25, "median_bond_angstrom": 1.815}, "Sc": {"anions_around": 5.542, "median_bond_angstrom": 2.127}}, "largest_force_left_ev_angstrom": 0.023, "structure_from_learned_potential": {"lattice_angstrom": [[11.464, 0.0, 0.0], [0.0, 11.464, 0.0], [0.0, 0.0, 11.464]], "sites_fractional": [["Al", 0.1566, 0.4151, 0.5028], ["O", 0.7361, 0.9435, 0.4216], ["Al", 0.3414, 0.6394, 0.1655], ["O", 0.9154, 0.874, 0.8074], ["O", 0.9506, 0.6045, 0.8116], ["O", 0.5383, 0.7519, 0.9657], ["O", 0.4844, 0.9684, 0.0722], ["Al", 0.3362, 0.2427, 0.0334], ["O", 0.1642, 0.4678, 0.8511], ["Al", 0.5279, 0.8234, 0.1029], ["O", 0.482, 0.2104, 0.0721], ["Sc", 0.6362, 0.3683, 0.5526], ["O", 0.7807, 0.6999, 0.9125], ["N", 0.8744, 0.3964, 0.8748], ["Sc", 0.6923, 0.9645, 0.2575], ["O", 0.8887, 0.124, 0.8154], ["O", 0.7094, 0.9324, 0.9584], ["O", 0.7932, 0.2709, 0.6013], ["O", 0.0452, 0.7501, 0.3996], ["O", 0.1907, 0.6743, 0.2182], ["O", 0.9313, 0.013, 0.5744], ["O", 0.1627, 0.0938, 0.5215], ["O", 0.7778, 0.0727, 0.1418], ["O", 0.8415, 0.7897, 0.5585], ["O", 0.4179, 0.764, 0.1822], ["Al", 0.3882, 0.7162, 0.9275], ["Sc", 0.0597, 0.3682, 0.1586], ["O", 0.0983, 0.2026, 0.2272], ["Al", 0.6691, 0.7983, 0.8906], ["Al", 0.5379, 0.2429, 0.2107], ["Sc", 0.8557, 0.9326, 0.0653], ["Sc", 0.8005, 0.2574, 0.7881], ["Sc", 0.0479, 0.1533, 0.3845], ["O", 0.4186, 0.2382, 0.3247], ["O", 0.0488, 0.5104, 0.0353], ["O", 0.9126, 0.5314, 0.5027], ["Sc", 0.1118, 0.6727, 0.0511], ["Sc", 0.3926, 0.352, 0.632], ["O", 0.4708, 0.4117, 0.4913], ["O", 0.2284, 0.3491, 0.0861], ["O", 0.9376, 0.7491, 0.0579], ["Al", 0.2601, 0.4515, 0.973], ["Al", 0.7693, 0.5852, 0.4586], ["O", 0.5967, 0.1803, 0.5006], ["Sc", 0.8795, 0.3494, 0.4688], ["O", 0.0018, 0.009, 0.0079], ["N", 0.3263, 0.8644, 0.9053], ["O", 0.0505, 0.4994, 0.281], ["Sc", 0.2718, 0.558, 0.7406], ["O", 0.352, 0.5387, 0.2778], ["Al", 0.9366, 0.7365, 0.8921], ["O", 0.5782, 0.0965, 0.276], ["O", 0.0637, 0.978, 0.3109], ["Al", 0.9814, 0.0168, 0.8551], ["Al", 0.4921, 0.1266, 0.3994], ["Sc", 0.7664, 0.3782, 0.0248], ["Sc", 0.1195, 0.058, 0.1331], ["Al", 0.3722, 0.8682, 0.5195], ["Al", 0.9201, 0.8713, 0.6528], ["N", 0.3123, 0.9336, 0.6542], ["O", 0.2359, 0.4236, 0.6296], ["Sc", 0.5977, 0.0807, 0.9751], ["Al", 0.3315, 0.962, 0.0311], ["Al", 0.1459, 0.7294, 0.5277], ["O", 0.0487, 0.3114, 0.484], ["O", 0.4925, 0.8001, 0.573], ["O", 0.7461, 0.5215, 0.156], ["O", 0.5241, 0.4027, 0.2429], ["O", 0.6931, 0.2889, 0.1893], ["O", 0.6269, 0.7813, 0.744], ["O", 0.6608, 0.8077, 0.1736], ["N", 0.3059, 0.603, 0.0112], ["O", 0.653, 0.666, 0.5143], ["O", 0.3695, 0.3482, 0.9205], ["O", 0.2276, 0.919, 0.1442], ["O", 0.6751, 0.2435, 0.9225], ["Sc", 0.5366, 0.3777, 0.8619], ["Sc", 0.7985, 0.6896, 0.169], ["O", 0.2651, 0.1063, 0.0286], ["Sc", 0.5466, 0.633, 0.6603], ["Sc", 0.1779, 0.8422, 0.2936], ["Sc", 0.6693, 0.8406, 0.5647], ["O", 0.0712, 0.8514, 0.6095], ["O", 0.4036, 0.6936, 0.7747], ["Sc", 0.5478, 0.1231, 0.6748], ["Sc", 0.449, 0.8795, 0.7622], ["O", 0.6764, 0.5052, 0.6753], ["O", 0.6755, 0.0078, 0.6357], ["O", 0.4005, 0.0124, 0.4527], ["O", 0.6522, 0.4812, 0.9278], ["O", 0.4409, 0.4848, 0.7355], ["O", 0.1056, 0.0109, 0.768], ["O", 0.846, 0.6643, 0.3382], ["O", 0.3828, 0.1801, 0.6251], ["O", 0.5168, 0.0388, 0.8276], ["Al", 0.988, 0.6007, 0.3873], ["Al", 0.404, 0.398, 0.3468], ["O", 0.5675, 0.2908, 0.711], ["O", 0.1986, 0.6888, 0.6654], ["Sc", 0.7702, 0.1032, 0.5146], ["N", 0.7239, 0.4374, 0.4091], ["Al", 0.2023, 0.5376, 0.3194], ["O", 0.857, 0.8753, 0.2307], ["Al", 0.0827, 0.0096, 0.6166], ["Al", 0.8225, 0.2039, 0.2162], ["Sc", 0.7767, 0.5434, 0.8148], ["Al", 0.0113, 0.4814, 0.8836], ["N", 0.868, 0.1851, 0.3697], ["O", 0.9048, 0.3002, 0.1244], ["O", 0.0966, 0.7553, 0.9006], ["O", 0.1416, 0.574, 0.4643], ["Al", 0.3044, 0.0679, 0.5699], ["Sc", 0.907, 0.8657, 0.3927], ["O", 0.2621, 0.7977, 0.4424], ["Sc", 0.1936, 0.8429, 0.7773], ["Al", 0.6738, 0.4324, 0.2602], ["O", 0.2467, 0.3946, 0.3813]]}, "structure_after_r2scan": {"lattice_angstrom": [[11.68, -0.013, 0.029], [-0.013, 11.252, 0.004], [0.029, 0.004, 11.411]], "sites_fractional": [["Al", 0.1591, 0.4105, 0.5099], ["O", 0.7393, 0.9418, 0.4209], ["Al", 0.3353, 0.6362, 0.163], ["O", 0.9158, 0.8774, 0.8079], ["O", 0.946, 0.6087, 0.8093], ["O", 0.5367, 0.7512, 0.9668], ["O", 0.4801, 0.9682, 0.073], ["Al", 0.3343, 0.2446, 0.0351], ["O", 0.1575, 0.4666, 0.8495], ["Al", 0.5254, 0.8219, 0.106], ["O", 0.4802, 0.219, 0.0701], ["Sc", 0.6392, 0.3687, 0.5504], ["O", 0.7812, 0.7018, 0.924], ["N", 0.8699, 0.3989, 0.8737], ["Sc", 0.6931, 0.9636, 0.2565], ["O", 0.8875, 0.1269, 0.8127], ["O", 0.7051, 0.9332, 0.9603], ["O", 0.7925, 0.2711, 0.5997], ["O", 0.0478, 0.751, 0.4025], ["O", 0.1889, 0.6701, 0.22], ["O", 0.935, 0.0123, 0.5715], ["O", 0.1662, 0.0908, 0.518], ["O", 0.7762, 0.0763, 0.1398], ["O", 0.8437, 0.787, 0.5584], ["O", 0.4123, 0.7617, 0.1786], ["Al", 0.389, 0.7146, 0.9284], ["Sc", 0.0539, 0.3687, 0.1543], ["O", 0.0931, 0.2035, 0.2265], ["Al", 0.6676, 0.7955, 0.8939], ["Al", 0.5385, 0.2467, 0.21], ["Sc", 0.8545, 0.941, 0.0593], ["Sc", 0.7943, 0.2579, 0.7866], ["Sc", 0.0461, 0.1524, 0.3842], ["O", 0.4214, 0.2388, 0.3241], ["O", 0.0455, 0.5143, 0.0333], ["O", 0.9136, 0.5348, 0.5051], ["Sc", 0.1113, 0.6791, 0.0506], ["Sc", 0.397, 0.3529, 0.6301], ["O", 0.4756, 0.4183, 0.4914], ["O", 0.2229, 0.3479, 0.0861], ["O", 0.9406, 0.7541, 0.058], ["Al", 0.2514, 0.4497, 0.9714], ["Al", 0.7743, 0.5899, 0.46], ["O", 0.599, 0.1783, 0.4972], ["Sc", 0.8825, 0.3516, 0.47], ["O", 0.0016, 0.0161, 0.0063], ["N", 0.3253, 0.8634, 0.905], ["O", 0.0513, 0.4937, 0.2843], ["Sc", 0.2762, 0.5558, 0.7461], ["O", 0.3469, 0.5321, 0.2735], ["Al", 0.9362, 0.7396, 0.8943], ["O", 0.5783, 0.0962, 0.2724], ["O", 0.0622, 0.976, 0.3081], ["Al", 0.9831, 0.0228, 0.8526], ["Al", 0.4938, 0.1248, 0.3974], ["Sc", 0.7625, 0.3793, 0.0246], ["Sc", 0.1186, 0.0566, 0.1331], ["Al", 0.3753, 0.864, 0.5202], ["Al", 0.9236, 0.8687, 0.6521], ["N", 0.3147, 0.9322, 0.6545], ["O", 0.242, 0.4215, 0.6334], ["Sc", 0.5941, 0.0797, 0.9752], ["Al", 0.3299, 0.9589, 0.0346], ["Al", 0.1486, 0.7268, 0.5311], ["O", 0.0488, 0.3099, 0.4902], ["O", 0.4969, 0.8032, 0.5765], ["O", 0.7452, 0.5248, 0.1544], ["O", 0.5273, 0.4081, 0.247], ["O", 0.6918, 0.2909, 0.1896], ["O", 0.6338, 0.7713, 0.7459], ["O", 0.6545, 0.8046, 0.1783], ["N", 0.3012, 0.6021, 0.0075], ["O", 0.6544, 0.667, 0.5106], ["O", 0.3625, 0.3489, 0.9181], ["O", 0.2214, 0.9112, 0.1413], ["O", 0.6729, 0.2425, 0.9243], ["Sc", 0.5342, 0.3732, 0.8664], ["Sc", 0.7986, 0.6938, 0.1637], ["O", 0.2663, 0.1053, 0.0343], ["Sc", 0.5481, 0.63, 0.659], ["Sc", 0.1783, 0.8401, 0.2971], ["Sc", 0.6735, 0.8392, 0.5668], ["O", 0.0733, 0.8493, 0.6128], ["O", 0.4086, 0.6919, 0.7756], ["Sc", 0.5485, 0.1203, 0.671], ["Sc", 0.4469, 0.8787, 0.7638], ["O", 0.6789, 0.5048, 0.6727], ["O", 0.681, 0.0089, 0.6383], ["O", 0.4021, 0.0092, 0.4504], ["O", 0.6495, 0.4816, 0.9248], ["O", 0.4457, 0.482, 0.7368], ["O", 0.1058, 0.0165, 0.7662], ["O", 0.8521, 0.6683, 0.3367], ["O", 0.3874, 0.1786, 0.6199], ["O", 0.5173, 0.0379, 0.8261], ["Al", 0.9912, 0.6002, 0.3889], ["Al", 0.4061, 0.3997, 0.3487], ["O", 0.5712, 0.2877, 0.7121], ["O", 0.2041, 0.6872, 0.6684], ["Sc", 0.7725, 0.1028, 0.5148], ["N", 0.7296, 0.4392, 0.4088], ["Al", 0.2017, 0.5299, 0.3215], ["O", 0.8525, 0.8776, 0.2248], ["Al", 0.0827, 0.0111, 0.6145], ["Al", 0.8207, 0.2073, 0.2161], ["Sc", 0.7738, 0.5481, 0.8141], ["Al", 0.007, 0.4838, 0.881], ["N", 0.8692, 0.1866, 0.3686], ["O", 0.9007, 0.3035, 0.1226], ["O", 0.0943, 0.7582, 0.8989], ["O", 0.1413, 0.5708, 0.4672], ["Al", 0.3054, 0.0667, 0.5671], ["Sc", 0.9052, 0.8609, 0.3872], ["O", 0.2642, 0.7938, 0.445], ["Sc", 0.1938, 0.8454, 0.7778], ["Al", 0.6743, 0.4364, 0.2614], ["O", 0.251, 0.3898, 0.3904]]}, "run_times": ["r²SCAN and HSE06 on the channel's crystal in our DFT code (4 atoms): 11 s on 16 vCPUs (Intel Xeon).", "melt, quench and vibrations of the glass with PET-MAD, 6 runs (117 atoms): 1,244 to 2,709 s each on 4 vCPUs (AMD EPYC, Intel Xeon).", "r²SCAN relaxation of the glass in our DFT code, 6 runs (117 atoms): 104 to 461 s each on 16 vCPUs (AMD EPYC, Intel Xeon).", "levels of the glass in our DFT code, once with HSE06 and twice with dielectric-dependent PBE0, 6 runs (117 atoms): 221 to 596 s each on 16 vCPUs (AMD EPYC, Intel Xeon).", "melt and quench of the insulator on the channel with PET-MAD, 10 runs (298 atoms): 1,345 to 2,176 s each on 16 vCPUs (AMD EPYC).", "r²SCAN relaxation of the stack in our DFT code, 10 runs (388 atoms): 337 to 770 s each on 16 vCPUs (Intel Xeon)."]}